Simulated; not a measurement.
{"step": "Al(N(CH3)2)2(acac)* → Al(N(CH3)2)(acac)* + N(CH3)2*", "abbreviations": {"acac": "acetylacetonate, C5H7O2"}, "face": "θ-CuAl₂(001)", "about": "Part of a network of reactions for the thermal atomic layer deposition of CuAl2 on itself. The slab was cut from the crystal at rev-vdW-DF2's lattice (a = 6.044, c = 4.870 Å), and is 7.1 Å thick, with its lowest 55% of atoms held and Al outermost. In rev-vdW-DF2 it had the lowest surface energy of 29 endings of 9 low-index faces that aren't polar, each in its smallest cell, at chemical potentials midway between those of the film's equilibria with its two neighbouring solids. In rev-vdW-DF2's tests of this slab with Cl, CO and an adatom, a finer k-mesh than the energies' moved an energy of adsorption by up to 0.07 eV (5.8%), a wider cell (where the site was the same) by 0.02 eV (1.8%), and more held layers by 0.10 eV (8.0%), where the percentages are of those energies' mean size. The film is taken to be this form of the crystal, though it may grow in another, or be amorphous.", "method": "Plane-wave PAW DFT in our DFT code. rev-vdW-DF2 made the structures and vibrations, from starts that learned potentials proposed, and r²SCAN+rVV10, optB88-vdW and RPBE are single points on those structures. optB88-vdW is close kin to rev-vdW-DF2, so their agreement shows little, and RPBE has no dispersion, so it binds large fragments too weakly. A star marks what is adsorbed. Each fragment is alone in its cell on a clean face, where a film that grows is crowded and rough. Energies are electronic, with no zero-point energy unless they say so. The slab is Al80Cu30, with its lowest 60 atoms held, in a cell of 1.83 nm² by 27.5 Å, with a dipole correction. Its k-mesh is 2×2 shifted for structures and 3×3 for energies, which are extrapolated from a Gaussian smearing of 0.2 eV. Each energy had a search for lower electronic states. rev-vdW-DF2's also tested for a magnet, and the other methods have spin only where it found one. Wavenumbers are with the slab held still, so by the reduced mass the stretch of a bond to one of its atoms is too low, by up to about half where that atom is much the lighter. Reactants and products are each at their lowest found, and apart, from runs that aren't among those timed here. Free molecules and solids were relaxed in rev-vdW-DF2 too, in cells and meshes of their own, and each method has one cutoff for them and the slab. Atoms count as bonded within 1.22 times the sum of their covalent radii plus 0.1 Å, and hollows of different stacking aren't told apart.", "search": "The learned potential PET-MAD began 18 scans and 40 guesses with the bonds half made, and refined the lowest, which it also tried at 24 other places. Another learned potential climbed from 32 copies of the lowest tops. DFT tried 4 of the lowest paths, and a lower one may exist. Moves between sites and conformers are taken to be faster than the step. One calculator jumped between all these structures, which is the likely cause of any warning on its trajectory's energy.", "known_errors": ["Against 15 barriers of small molecules on Ru, Rh, Ir and NiAl, derived from measurements (three are those of functionals that match molecular beams, one of them RPBE), the mean absolute error was 0.41 eV (46% of the mean size) in rev-vdW-DF2, 0.50 (55%) in r²SCAN+rVV10, 0.35 (39%) in optB88-vdW and 0.16 (18%) in RPBE. On average rev-vdW-DF2 put the 7 from the gas 0.56 eV (77%) too low, the 5 splittings on the surface 0.29 eV (31%) too low and the 3 recombinations 0.28 eV (22%) too high. In rev-vdW-DF2, 29 differences between them of over 0.2 eV (0.87 on average) were 58% off, and 86% had the right sign. So rev-vdW-DF2 missed our pass mark (0.2 eV and 25%, with differences under 50% off and 85% right in sign). RPBE met it. Trends between faces are barely tested. No measured case had a halogen, a precursor or a large ligand, or was on Mo or a silicide.", "In all 26 whole reactions that were checked against tabulated enthalpies (of metal halides, carbonyls and RuO₄), all four methods put the way from the gaseous precursor to the film too far uphill, by a mean 1.6 to 1.9 eV a molecule (47% to 57% of the mean size). Their spread doesn't show this error, and how it's shared among the steps is unknown.", "A random 162 steps were searched again on PET-MAD alone, about three times as hard and from another seed. In rev-vdW-DF2 its top was over 0.1 eV lower (about 14% of a typical barrier) in 24, and that much higher in 11. Only 10 of the lower ones were converged saddles that lead to the products, and those were at most 0.5 eV lower.", "As a test of the program alone, VASP made r²SCAN+rVV10 single points on the same structures for 1099 steps of smaller fragments without spin. Its barriers differed from our DFT code's by a mean 0.004 eV (0.6% of their mean size), and by at most 0.03."], "outcome": "The top is a saddle that was converged on DFT's forces, with a negative curvature along its mode. DFT relaxations from its two sides gave the structures before and after it. Those could stop at 0.05 eV/Å, so either may be a shelf and no true minimum.", "top_above_the_reactants_eV": {"rev-vdW-DF2": 1.09, "r²SCAN+rVV10": 1.4, "optB88-vdW": 1.12, "RPBE": 0.59, "range": "0.81 eV, 77% of their mean size (0.31 eV without RPBE)"}, "top_above_the_free_molecule_eV": {"rev-vdW-DF2": -1.63, "r²SCAN+rVV10": -1.62, "optB88-vdW": -1.81, "RPBE": -0.04, "range": "1.77 eV, 139% of their mean size (0.19 eV without RPBE)", "signs": "agree"}, "reaction_energy_eV": {"rev-vdW-DF2": -0.06, "r²SCAN+rVV10": -0.03, "optB88-vdW": -0.02, "RPBE": -0.11, "range": "0.09 eV, of values near zero (0.04 eV without RPBE)", "signs": "too near zero to tell"}, "rates": {"about": "By transition-state theory, at kT/h over the highest in free energy of the top and the two sides, with no tunnelling, diffusion or count of equivalent paths. Where two fragments meet, a constant is per site, and is to be multiplied by both coverages. The adsorbate's atoms vibrate harmonically on a rigid slab, with imaginary modes and those under 50 cm⁻¹ raised to that, which understates the entropy of what is loosely bound.", "°C": [200, 300, 400], "forward": {"rev-vdW-DF2_zero_point_change_to_the_top_eV": 0.0, "rev-vdW-DF2_prefactor_over_the_top_at_300_°C_per_s": "2.5e+13", "log10_rate_constant_per_s": {"rev-vdW-DF2": [1.7, 3.8, 5.3], "r²SCAN+rVV10": [-1.6, 1.1, 2.9], "optB88-vdW": [1.4, 3.6, 5.1], "RPBE": [7.0, 8.1, 9.0], "range": [8.6, 7.0, 6.1], "range_without_RPBE": [3.3, 2.7, 2.4]}}, "backward": {"rev-vdW-DF2_zero_point_change_to_the_top_eV": 0.03, "rev-vdW-DF2_prefactor_over_the_top_at_300_°C_per_s": "2.6e+13", "log10_rate_constant_per_s": {"rev-vdW-DF2": [0.8, 3.0, 4.6], "r²SCAN+rVV10": [-2.2, 0.6, 2.5], "optB88-vdW": [1.0, 3.2, 4.7], "RPBE": [5.5, 6.9, 7.9], "range": [7.7, 6.3, 5.4], "range_without_RPBE": [3.2, 2.6, 2.2]}}, "from_the_gas": {"about": "Of an ideal gas that is trapped at every collision, and then either leaves or takes this step, on 15 sites a nm².", "collisions_per_site_and_s_at_10_Pa": [5500.0, 5000.0, 4600.0], "log10_chance_per_collision": {"rev-vdW-DF2": [0.0, 0.0, 0.0], "r²SCAN+rVV10": [0.0, 0.0, 0.0], "optB88-vdW": [0.0, 0.0, 0.0], "RPBE": [-7.9, -7.8, -7.7], "range": [7.9, 7.8, 7.7], "range_without_RPBE": [0.0, 0.0, 0.0]}}}, "in_rev-vdW-DF2": {"apart": {"Al(N(CH3)2)2(acac)*": "Al to 1 Al; C to 1 Al (×2); O to 1 Al; N to 1 Al", "Al(N(CH3)2)(acac)*": "Al to 3 Al; C to 1 Al; O to 1 Al; N to 1 Al", "N(CH3)2*": "N to 2 Al"}, "along_the_path": {"before": {"eV_against_the_top_on_the_structures_mesh": -0.43, "parting_Al1–N29_Å": 1.93, "bonded": "Al to 2 Al; O to 1 Al; N to 1 Al (×2)"}, "top": {"eV_against_the_top_on_the_structures_mesh": 0.0, "parting_Al1–N29_Å": 2.81, "bonded": "Al to 2 Al; N to 1 Al (×2)"}, "after": {"eV_against_the_top_on_the_structures_mesh": -0.18, "parting_Al1–N29_Å": 4.23, "bonded": "Al to 3 Al; N to 1 Al (×2)"}}, "at_the_top": {"bonds_to_the_slab_Å": {"Al1–Al(s)": [2.56, 3.01], "N20–Al(s)": [2.03], "N29–Al(s)": [1.92]}, "own_bonds_Å": {"C2–C6": 1.5, "Al1–O7": 1.85, "C6–O7": 1.3, "C6–C8": 1.4, "C8–C10": 1.41, "C10–C11": 1.5, "Al1–O15": 1.88, "C10–O15": 1.29, "Al1–N20": 1.99, "C16–N20": 1.48, "N20–C21": 1.49, "C25–N29": 1.47, "N29–C30": 1.47}, "bader_charge_e": -1.26, "bader_charges_e": {"Al1": 1.43, "C2": 0.02, "C6": 0.71, "O7": -1.3, "C8": -0.05, "C10": 0.75, "C11": 0.01, "O15": -1.3, "C16": 0.3, "N20": -1.48, "C21": 0.28, "C25": 0.32, "N29": -1.34, "C30": 0.31}, "work_function_eV": {"clean": 4.06, "with_it": 3.05}, "largest_move_of_a_slab_atom_Å": 0.61, "wavenumbers_cm-1": "70i 27 36 51 70 78 88 105 114 123 137 155 163 171 195 200 215 223 241 247 259 264 271 283 293 328 348 363 373 411 459 479 493 502 532 576 639 666 779 879 897 932 934 998 1004 1010 1011 1014 1025 1069 1076 1085 1096 1119 1139 1172 1194 1197 1278 1341 1349 1369 1372 1380 1395 1404 1407 1409 1413 1418 1420 1427 1428 1433 1436 1439 1447 1451 1484 1524 2842 2846 2892 2897 2905 2911 2923 2944 2946 2947 2951 2974 2981 2996 3000 3019 3049 3052 3118", "structure_Å": "Al1 0.00 0.00 2.56; C2 0.32 1.00 6.59; H3 -0.74 0.84 6.84; H4 0.95 0.67 7.42; H5 0.45 2.08 6.44; C6 0.64 0.27 5.32; O7 -0.13 0.56 4.31; C8 1.68 -0.65 5.26; H9 2.29 -0.81 6.15; C10 1.96 -1.42 4.11; C11 3.06 -2.43 4.08; H12 3.57 -2.52 5.05; H13 2.66 -3.41 3.78; H14 3.79 -2.14 3.31; O15 1.28 -1.30 3.02; C16 -2.79 -0.54 3.05; H17 -3.01 0.44 2.61; H18 -3.68 -1.17 2.93; H19 -2.60 -0.39 4.13; N20 -1.61 -1.15 2.40; C21 -1.42 -2.49 3.02; H22 -1.23 -2.39 4.11; H23 -2.32 -3.11 2.88; H24 -0.56 -3.00 2.57; C25 -2.15 2.91 3.18; H26 -2.05 2.44 4.18; H27 -2.30 4.00 3.33; H28 -3.06 2.53 2.70; N29 -0.96 2.63 2.37; C30 0.18 3.31 2.99; H31 0.12 4.41 2.89; H32 0.23 3.08 4.07; H33 1.13 2.98 2.54; Al(s) 0.85 0.68 0.24; Al(s) -1.59 -1.33 0.37; Al(s) -1.21 2.90 0.48"}}, "notes": ["Whatever has over nine atoms other than H is in a wider cell than the rest. Each energy is taken against its own cell's clean slab.", "No barrier was sought between the gas and its adsorbed state."], "run_times": ["a search for a fragment's poses with the learned potential PET-MAD (143 atoms): 1,502 s on 16 vCPUs (Intel Xeon).", "a search for a step's saddles with the learned potential PET-MAD (143 atoms): 4,416 s on 16 vCPUs (Intel Xeon).", "rev-vdW-DF2 search for a saddle and its ends in our DFT code, with the learned potential PET-MAD choosing the steps, 2 runs (143 atoms): 698 to 1,739 s each on 16 vCPUs (AMD EPYC).", "rev-vdW-DF2 relaxation of a slab in our DFT code (110 atoms): 31 s on 16 vCPUs (AMD EPYC).", "rev-vdW-DF2 single point on a slab in our DFT code, with a search for lower electronic states, 3 runs (110 to 143 atoms): 26 to 422 s each on 16 vCPUs (AMD EPYC).", "r²SCAN+rVV10 single point on a slab in our DFT code, with a search for lower electronic states, 2 runs (110 to 143 atoms): 165 to 311 s each on 16 vCPUs (AMD EPYC).", "optB88-vdW single point on a slab in our DFT code, with a search for lower electronic states, 2 runs (110 to 143 atoms): 61 to 257 s each on 16 vCPUs (AMD EPYC, Intel Xeon).", "RPBE single point on a slab in our DFT code, with a search for lower electronic states, 2 runs (110 to 143 atoms): 47 to 142 s each on 16 vCPUs (AMD EPYC, Intel Xeon).", "searches for saddles and their ends with a learned potential, and not DFT (143 atoms): 11 s on one shared H100.", "rev-vdW-DF2 force constants of an adsorbate by finite differences in our DFT code, 6 runs (143 atoms): 759 to 1,558 s each on 16 vCPUs (AMD EPYC, Intel Xeon)."]}